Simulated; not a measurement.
{"material": "Er₅Si₃ on AlN(0001)", "family": "contacts to nitride semiconductors", "design": {"semiconductor": "AlN", "face": "(0001)", "contact": "Er5Si3"}, "name": "Er₅Si₃ on AlN(0001)", "semiconductor": "AlN", "semiconductor_face": "(0001)", "contact": "Er5Si3", "contact_structure": "Mn₅Si₃ type", "contact_space_group": "P6_3/mcm", "spin": "none, so any magnetic order is left out", "terminating_element": null, "segregated_element": null, "method": "Periodic cells of alternating semiconductor and contact, each with two interfaces and its own orientation of the contact, which takes the strain. The learned potential PET-MAD chose each cell's endings and arrangement. Our DFT code then relaxed all but the semiconductor's middle in r²SCAN (PAW, 480 eV). A barrier joins r²SCAN's Fermi level to the bulk's HSE06 band edges through the electrostatic potential in that middle, with spin–orbit coupling in the valence edge. It is the named face's, and the interface energy is the mean of that face's and the opposite one's. The interface energy is against the bulk semiconductor and the strained contact, whose strain energy is the learned potential's, at the chemical potentials given, which are in the middle of any range that is left free, and against the pure element for any added atoms. That with no reservoir has each cell at the potentials that favour it least, of those that the two crystals allow. A relaxation has settled once its forces are under 0.12 eV/Å and the next step promises under 0.03 eV, or once they are under 0.35 eV/Å and two steps have gained under 0.03 eV.", "check_against_measurements": {"summary": "This method failed its comparison with measurements on such contacts. Against published electron barriers of 13 contacts on GaN and AlN, it was 1.16 eV off (root mean square), though studies of n-type and p-type layers differ by more than that among themselves. Within one study, the difference between two contacts was 1.00 eV off, which is worse than the 0.42 eV of predicting none. AlGaN₂, BN, most compounds and interface energies are unchecked. That comparison came before the search was made to favour stoichiometric faces, and a rerun of most of its cases was still worse than predicting none. The calculated gaps of GaN and AlN are 3.15 and 5.61 eV, against a measured 3.43 (Liu et al., MRS Proceedings) and 6.02 (Physical Review B 82, 075208, 2010). So these values are this method's, and aren't known to be a real contact's.", "properties": {}}, "known_limit": "Where our DFT code holds a lanthanide's 4f shell in the core, it uses pslibrary's PAW files with an added f projector. That projector was set by agreement with VASP, so a repeat in VASP isn't wholly independent.", "notes": ["on this polar face the barrier is rough, as the potential's slope in the semiconductor's middle is followed in a straight line to the face", "the 4f electrons of Er are held in the core, as for a trivalent atom", "every interface is clean and at 0 K; the search lets the outer 3 to 4 Å of each crystal mix, which for a reactive metal can take up most or all of the contact, as that may be only 11 Å thick", "the search is short and can miss the lowest arrangement, and the barriers have no image lowering or band bending", "the k-mesh is shifted to leave out the zone's centre, so states at a band's very edge aren't sampled; a negative barrier means that the Fermi level lies in the band, and its size is rough", "VASP supplied the band edges' small steps from the k-mesh to the true extrema, and the spin–orbit shift", "the learned potential was given Y in place of Er", "in choosing the cells, any more or less N than a stoichiometric face has was priced at whichever end of the semiconductor's range of chemical potentials favours it least", "the search could add or remove outer atoms, so the element that meets the contact needn't be the one that usually ends this face"], "caution": "Some of these results are doubtful; see the notes after them.", "electron_barrier_eV": 2.24, "hole_barrier_eV": 3.37, "hse06_band_gap_eV": 5.61, "interface_energy_J_per_m2": 1.53, "interface_energy_with_no_reservoir_J_per_m2": 1.62, "values_are": "means over the cells", "cells_without_a_result": 0, "barrier_standard_error_eV": 0.27, "barrier_standard_error_is": "from the 0.27 eV by which such a contact's cells usually scatter", "chemical_potentials_against_the_elements_eV": {"Al": -1.63, "N": -1.63, "Er": -0.64, "Si": -1.06}, "cells": [{"contact_face": "(0001)", "contact_strains_percent": [-1.4, -1.4], "area_angstrom2": 58.5, "formula": "Al63Er19N63Si12", "electron_barrier_eV": 2.24, "hole_barrier_eV": 3.37, "interface_energy_J_per_m2": 1.53, "rough_electron_barrier_at_the_opposite_face_eV": 2.36, "k_mesh": [4, 4, 1], "largest_force_eV_per_angstrom": 0.082, "relaxation_settled": true, "thickest_mixed_layer_angstrom": 2.3, "contact_atoms": 31, "contact_atoms_over_3.6_angstrom_from_the_semiconductors": 16, "structure_from_the_learned_potential": {"lattice_angstrom": [[-1.553, 8.069, 0.0], [-6.212, -5.38, 0.0], [0.598, 1.948, 36.134]], "species": ["Er", "Er", "Er", "Si", "Si", "Si", "Er", "Er", "Er", "Er", "N", "N", "N", "N", "N", "N", "N", "Al", "Al", "Al", "Al", "Al", "Al", "Al", "N", "N", "N", "N", "N", "N", "N", "Al", "Al", "Al", "Al", "Al", "Al", "Al", "N", "N", "N", "N", "N", "N", "N", "Al", "Al", "Al", "Al", "Al", "Al", "Al", "N", "N", "N", "N", "N", "N", "N", "Al", "Al", "Al", "Al", "Al", "Al", "Al", "N", "N", "N", "N", "N", "N", "N", "Al", "Al", "Al", "Al", "Al", "Al", "Al", "N", "N", "N", "N", "N", "N", "N", "Al", "Al", "Al", "Al", "Al", "Al", "Al", "N", "N", "N", "N", "N", "N", "N", "Al", "Al", "Al", "Al", "Al", "Al", "Al", "N", "N", "N", "N", "N", "N", "N", "Al", "Al", "Al", "Al", "Al", "Al", "Al", "N", "N", "N", "N", "N", "N", "N", "Al", "Al", "Al", "Al", "Al", "Al", "Er", "Si", "Si", "Er", "Si", "Al", "Er", "Er", "Er", "Er", "Er", "Si", "Si", "Si", "Er", "Er", "Er", "Si", "Er", "Er", "Si", "Si"], "cartesian_positions_angstrom": [[-2.22, 7.172, -15.399], [-5.005, -2.175, -15.353], [-2.347, 3.649, -14.503], [-6.024, 0.447, -13.911], [-0.682, 1.438, -13.805], [-4.205, 5.637, -13.753], [-3.271, 0.292, -12.707], [-5.727, 3.405, -12.354], [-1.919, 6.332, -11.936], [-6.241, -1.876, -11.89], [-4.7, -2.733, -10.396], [-3.111, 0.033, -10.398], [-4.691, 2.728, -10.398], [-7.731, 2.603, -10.343], [-6.273, -0.064, -10.319], [-1.487, 2.719, -10.268], [-3.064, 5.438, -10.19], [-3.097, 1.856, -9.766], [-4.63, -0.882, -9.689], [-4.633, 4.528, -9.705], [-6.167, 1.74, -9.664], [-6.216, -3.687, -9.643], [-1.608, -0.84, -9.592], [-1.589, 4.461, -9.539], [-3.114, 1.801, -7.841], [-4.65, -0.902, -7.812], [-4.666, 4.488, -7.808], [-6.199, 1.778, -7.788], [-6.203, -3.613, -7.775], [-1.564, -0.866, -7.742], [-1.556, 4.477, -7.698], [-4.652, 2.696, -7.188], [-4.657, -2.696, -7.177], [-3.12, 0.027, -7.165], [-1.557, 2.666, -7.167], [-6.202, -0.008, -7.154], [-3.122, 5.388, -7.158], [-7.749, 2.677, -7.147], [-4.661, -2.689, -5.29], [-6.204, -0.002, -5.274], [-3.113, 0.006, -5.282], [-4.656, 2.693, -5.295], [0.007, -0.007, -5.27], [-1.555, 2.677, -5.28], [-3.114, 5.382, -5.275], [-6.211, -3.589, -4.672], [-1.555, 4.48, -4.681], [-4.658, -0.899, -4.668], [-6.204, 1.791, -4.67], [-1.556, -0.896, -4.673], [-3.109, 1.795, -4.669], [-4.662, 4.483, -4.673], [-6.212, -3.586, -2.781], [-1.553, 4.483, -2.781], [-4.659, -0.897, -2.781], [-6.212, 1.793, -2.781], [-1.553, -0.897, -2.781], [-3.106, 1.793, -2.781], [-4.659, 4.483, -2.781], [-4.659, -2.69, -2.193], [-6.212, 0.0, -2.193], [-3.106, 0.0, -2.193], [-4.659, 2.69, -2.193], [0.0, 0.0, -2.193], [-1.553, 2.69, -2.193], [-3.106, 5.38, -2.193], [-4.659, -2.69, -0.294], [-6.212, 0.0, -0.294], [-3.106, 0.0, -0.294], [-4.659, 2.69, -0.294], [0.0, 0.0, -0.294], [-1.553, 2.69, -0.294], [-3.106, 5.38, -0.294], [-6.212, -3.586, 0.294], [-1.553, 4.483, 0.294], [-4.659, -0.897, 0.294], [-6.212, 1.793, 0.294], [-1.553, -0.897, 0.294], [-3.106, 1.793, 0.294], [-4.659, 4.483, 0.294], [-6.212, -3.586, 2.193], [-1.553, 4.483, 2.193], [-4.659, -0.897, 2.193], [-6.212, 1.793, 2.193], [-1.553, -0.897, 2.193], [-3.106, 1.793, 2.193], [-4.659, 4.483, 2.193], [-4.659, -2.69, 2.781], [-6.212, 0.0, 2.781], [-3.106, 0.0, 2.781], [-4.659, 2.69, 2.781], [0.0, 0.0, 2.781], [-1.553, 2.69, 2.781], [-3.106, 5.38, 2.781], [-4.656, -2.693, 4.699], [-6.214, 0.008, 4.69], [-3.096, 0.008, 4.687], [-4.659, 2.685, 4.698], [-0.0, -0.008, 4.685], [-1.56, 2.69, 4.688], [-3.108, 5.382, 4.688], [-6.224, -3.598, 5.243], [-1.556, 4.486, 5.254], [-4.652, -0.883, 5.237], [-6.216, 1.8, 5.274], [-1.552, -0.896, 5.275], [-3.108, 1.793, 5.278], [-4.647, 4.476, 5.261], [-6.233, -3.602, 7.141], [-4.647, -0.879, 7.132], [-1.548, 4.489, 7.16], [-1.551, -0.898, 7.19], [-4.643, 4.469, 7.192], [-3.11, 1.798, 7.221], [-6.215, 1.806, 7.214], [-4.676, -2.684, 7.616], [-1.538, 2.704, 7.727], [-6.203, -0.009, 7.704], [-3.088, 5.389, 7.769], [-4.663, 2.687, 7.764], [-3.099, -0.014, 7.776], [-0.023, 0.008, 7.794], [-4.697, -2.662, 9.482], [-1.5, 2.709, 9.658], [-3.094, 5.288, 9.672], [-6.207, -0.037, 9.618], [-3.185, 0.033, 9.676], [-7.721, 2.744, 9.713], [-4.676, 2.694, 9.871], [-4.727, 4.563, 10.103], [-3.042, 1.796, 10.208], [-6.158, -3.549, 10.22], [-1.531, 4.488, 10.254], [-6.267, 1.721, 10.22], [-4.676, -0.934, 10.172], [-1.589, -0.937, 10.982], [-4.27, -2.61, 12.317], [-2.293, 1.586, 12.652], [-4.63, 2.978, 12.669], [-6.915, 0.895, 12.653], [-1.529, 3.934, 13.305], [-4.399, -0.232, 13.844], [-6.126, -4.395, 13.881], [-4.847, 5.131, 15.68], [-7.674, 0.481, 15.584], [-2.61, 2.47, 15.774], [-5.444, 2.332, 15.436], [-2.057, -0.383, 15.821], [-6.105, -1.969, 15.684], [-5.94, -4.565, 17.311], [-4.617, 0.15, 17.318], [-7.277, -1.553, 18.733], [-4.496, -2.512, 18.77], [-3.36, 6.491, 18.714], [-4.443, 3.224, 19.527], [-2.375, 1.308, 18.825], [-6.7, 1.264, 19.113]]}, "structure_relaxed_in_r2scan": {"lattice_angstrom": [[-1.553, 8.069, 0.0], [-6.212, -5.38, 0.0], [0.57, 2.008, 35.611]], "species": ["Er", "Er", "Er", "Si", "Si", "Si", "Er", "Er", "Er", "Er", "N", "N", "N", "N", "N", "N", "N", "Al", "Al", "Al", "Al", "Al", "Al", "Al", "N", "N", "N", "N", "N", "N", "N", "Al", "Al", "Al", "Al", "Al", "Al", "Al", "N", "N", "N", "N", "N", "N", "N", "Al", "Al", "Al", "Al", "Al", "Al", "Al", "N", "N", "N", "N", "N", "N", "N", "Al", "Al", "Al", "Al", "Al", "Al", "Al", "N", "N", "N", "N", "N", "N", "N", "Al", "Al", "Al", "Al", "Al", "Al", "Al", "N", "N", "N", "N", "N", "N", "N", "Al", "Al", "Al", "Al", "Al", "Al", "Al", "N", "N", "N", "N", "N", "N", "N", "Al", "Al", "Al", "Al", "Al", "Al", "Al", "N", "N", "N", "N", "N", "N", "N", "Al", "Al", "Al", "Al", "Al", "Al", "Al", "N", "N", "N", "N", "N", "N", "N", "Al", "Al", "Al", "Al", "Al", "Al", "Er", "Si", "Si", "Er", "Si", "Al", "Er", "Er", "Er", "Er", "Er", "Si", "Si", "Si", "Er", "Er", "Er", "Si", "Er", "Er", "Si", "Si"], "cartesian_positions_angstrom": [[-2.176, 7.094, -15.227], [-5.036, -2.148, -15.196], [-2.364, 3.595, -14.31], [-6.016, 0.438, -13.773], [-0.654, 1.406, -13.69], [-4.202, 5.605, -13.642], [-3.237, 0.288, -12.725], [-5.641, 3.324, -12.442], [-1.926, 6.341, -11.895], [-6.217, -1.908, -11.84], [-4.704, -2.715, -10.336], [-3.111, 0.035, -10.375], [-4.695, 2.731, -10.378], [-7.744, 2.602, -10.28], [-6.276, -0.067, -10.267], [-1.479, 2.721, -10.214], [-3.06, 5.442, -10.139], [-3.097, 1.857, -9.789], [-4.628, -0.873, -9.68], [-4.639, 4.527, -9.728], [-6.17, 1.748, -9.669], [-6.21, -3.69, -9.628], [-1.613, -0.835, -9.578], [-1.586, 4.464, -9.525], [-3.114, 1.803, -7.822], [-4.648, -0.898, -7.781], [-4.666, 4.489, -7.793], [-6.198, 1.778, -7.764], [-6.202, -3.611, -7.741], [-1.568, -0.864, -7.709], [-1.554, 4.479, -7.666], [-4.651, 2.699, -7.198], [-4.654, -2.694, -7.183], [-3.122, 0.034, -7.163], [-1.559, 2.666, -7.175], [-6.199, -0.005, -7.158], [-3.126, 5.388, -7.169], [-7.747, 2.676, -7.151], [-4.66, -2.687, -5.277], [-6.204, -0.001, -5.262], [-3.114, 0.01, -5.267], [-4.656, 2.695, -5.284], [0.008, -0.007, -5.258], [-1.555, 2.677, -5.269], [-3.115, 5.384, -5.265], [-6.211, -3.589, -4.682], [-1.556, 4.48, -4.693], [-4.658, -0.898, -4.676], [-6.202, 1.792, -4.679], [-1.556, -0.894, -4.682], [-3.11, 1.799, -4.677], [-4.662, 4.484, -4.682], [-6.212, -3.586, -2.781], [-1.553, 4.483, -2.781], [-4.659, -0.897, -2.781], [-6.212, 1.793, -2.781], [-1.553, -0.897, -2.781], [-3.106, 1.793, -2.781], [-4.659, 4.483, -2.781], [-4.659, -2.69, -2.193], [-6.212, 0.0, -2.193], [-3.106, 0.0, -2.193], [-4.659, 2.69, -2.193], [0.0, 0.0, -2.193], [-1.553, 2.69, -2.193], [-3.106, 5.38, -2.193], [-4.659, -2.69, -0.294], [-6.212, 0.0, -0.294], [-3.106, 0.0, -0.294], [-4.659, 2.69, -0.294], [0.0, 0.0, -0.294], [-1.553, 2.69, -0.294], [-3.106, 5.38, -0.294], [-6.212, -3.586, 0.294], [-1.553, 4.483, 0.294], [-4.659, -0.897, 0.294], [-6.212, 1.793, 0.294], [-1.553, -0.897, 0.294], [-3.106, 1.793, 0.294], [-4.659, 4.483, 0.294], [-6.212, -3.586, 2.193], [-1.553, 4.483, 2.193], [-4.659, -0.897, 2.193], [-6.212, 1.793, 2.193], [-1.553, -0.897, 2.193], [-3.106, 1.793, 2.193], [-4.659, 4.483, 2.193], [-4.659, -2.69, 2.781], [-6.212, 0.0, 2.781], [-3.106, 0.0, 2.781], [-4.659, 2.69, 2.781], [0.0, 0.0, 2.781], [-1.553, 2.69, 2.781], [-3.106, 5.38, 2.781], [-4.655, -2.695, 4.688], [-6.212, 0.006, 4.682], [-3.094, 0.007, 4.679], [-4.658, 2.683, 4.688], [0.002, -0.01, 4.678], [-1.56, 2.69, 4.681], [-3.107, 5.381, 4.682], [-6.223, -3.6, 5.25], [-1.553, 4.485, 5.263], [-4.649, -0.886, 5.243], [-6.212, 1.799, 5.286], [-1.55, -0.898, 5.283], [-3.108, 1.792, 5.29], [-4.646, 4.472, 5.27], [-6.231, -3.607, 7.133], [-4.643, -0.882, 7.123], [-1.547, 4.486, 7.158], [-1.55, -0.9, 7.186], [-4.642, 4.464, 7.18], [-3.11, 1.797, 7.214], [-6.212, 1.802, 7.208], [-4.674, -2.688, 7.63], [-1.535, 2.697, 7.747], [-6.197, -0.014, 7.723], [-3.09, 5.385, 7.784], [-4.662, 2.683, 7.804], [-3.098, -0.014, 7.796], [-0.018, 0.004, 7.817], [-4.694, -2.666, 9.469], [-1.499, 2.7, 9.652], [-3.098, 5.292, 9.673], [-6.201, -0.044, 9.614], [-3.179, 0.03, 9.677], [-7.721, 2.734, 9.716], [-4.677, 2.692, 9.841], [-4.732, 4.566, 10.126], [-3.041, 1.792, 10.242], [-6.146, -3.552, 10.25], [-1.531, 4.482, 10.239], [-6.267, 1.708, 10.264], [-4.669, -0.942, 10.196], [-1.585, -0.928, 10.974], [-4.268, -2.59, 12.299], [-2.349, 1.575, 12.644], [-4.658, 2.994, 12.68], [-6.926, 0.971, 12.643], [-1.558, 3.97, 13.264], [-4.48, -0.19, 13.816], [-6.146, -4.321, 13.832], [-4.89, 5.156, 15.545], [-7.735, 0.51, 15.51], [-2.657, 2.506, 15.666], [-5.498, 2.355, 15.372], [-2.108, -0.338, 15.708], [-6.143, -1.951, 15.634], [-5.992, -4.539, 17.116], [-4.671, 0.137, 17.12], [-7.294, -1.559, 18.564], [-4.544, -2.484, 18.521], [-3.406, 6.506, 18.526], [-4.475, 3.252, 19.121], [-2.424, 1.298, 18.572], [-6.753, 1.278, 18.824]]}}], "notes_on_the_results": {"notes": ["in its cell the two crystals have mixed, so the interface isn't abrupt: the barrier there is that of the mixed layer found, and not of the contact's own crystal and face, and the interface energy includes the heat of that reaction, as far as this thin cell and short search let it go", "the search could add or remove atoms at the chemical potentials given, as if from a reservoir, and the interface energy includes what that gained; had the two crystals been their only source, with pure elements left over, the same cells would give 1.62 J/m², or less if those elements reacted in turn"]}, "run_times": ["structure search with the learned potential PET-MAD (157 atoms): 686 s on 16 vCPUs (AMD EPYC).", "r²SCAN relaxation in our DFT code (157 atoms): 102 s on 16 vCPUs (AMD EPYC).", "r²SCAN single point in our DFT code (157 atoms): 524 s on 16 vCPUs (Intel Xeon)."]}